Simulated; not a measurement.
{"compound": "Ho(O2CtBu)3", "formula": "C15H27HoO6", "g_per_mol": 468.3, "ligands_with_charges_guessed_from_their_bond_lengths": {"O2CtBu": "CC(C)(C)C(=O)[O-]"}, "crystal": "The start is a measured structure (at 293 K, Tsymbarenko et al., 2018, doi:10.1016/j.jssc.2017.12.024; COD 1561305). Some of its sites were disordered, and only one of each was kept. As it's used here, it's in P6_3 and is made of endless chains, with 2 C15H27HoO6 in a primitive cell.", "method": "Plane-wave PAW DFT in VASP 6.6.1, at 520 eV, without spin–orbit coupling. rev-vdW-DF2 relaxed the crystal, with its cell and in its starting symmetry unless a mode at Γ proved clearly unstable, and the free molecule. r²SCAN-D4, r²SCAN+rVV10 and, in all but the dearest crystals, PBE0-D4 are single points on those structures. The compound is taken to stay this crystal and to evaporate whole: melting, other crystal forms, the loss of a ligand and decomposition weren't calculated, so a value doesn't show that it can be sublimed. Each molecule is in a cube that keeps it over 9 Å from its images, with a dipole correction. The crystal's k-mesh is 2×2×2 for its energies, in a primitive cell of 9.7×10.3×10.3 Å. PBE0's exact exchange is cut off at 7 Å in both phases. No other size of molecule was tried in the vapour. Every method shares rev-vdW-DF2's harmonic vibrations. The crystal has no thermal expansion or disorder, which overstates the entropy of sublimation and the pressure. The gas is ideal, with one conformer and any mirror image. Above its melting point the real pressure is the liquid's, which is lower. The vibrations come from finite differences, of 0.007 Å in the gas and 0.007 Å in the crystal, in a cell of 196 atoms at one k-point, with Phonopy and no dipole–dipole correction. Imaginary modes count as real, and none as under 8 cm⁻¹. By our own approximation, each group that can turn has a weak further spring, so that its entropy tends to a free rotor's and doesn't grow without limit.", "known_errors": ["In a check against measurements, rev-vdW-DF2 met our marks for enthalpies and temperatures, but missed our mark for changes between like compounds. They're mostly halides, carbonyls, cyclopentadienyls and β-diketonates, with no amide or alkoxide. Some vibrations, single points and gases' shapes were redone after its first scores.", "On 69 measured crystals the enthalpy's mean error was 13% in rev-vdW-DF2, 13% in r²SCAN-D4, 19% in r²SCAN+rVV10 and 11% in PBE0-D4, with biases of +8%, +3%, +17% and +3%. Part of that is the measurements', as two of one compound differ by 13% on average, in the 39 that have several. In rev-vdW-DF2 the change between 92 like pairs was off by 14 kJ/mol (81% of its mean size), with the right sign in 40 of the 53 changes of 10 kJ/mol or more.", "On 29, the kelvins at which a measured pressure is reached were off by 8%, 12%, 8% and 12%, in that order of methods, and the pressures by a mean 1.0, 1.6, 1.0 and 1.7 powers of ten. For the 16 metal-organics, hypothetical packings included, log10 of the calculated pressure over the measured one averaged +1.2, +1.9, +0.1 and +2.4, and 9 M(acac)3's entropies of sublimation were 12 to 20% too high, which r²SCAN+rVV10's high enthalpies offset.", "Hypothetical packings were off by 24% in 25 enthalpies and 15% in 6 temperatures, in rev-vdW-DF2. The worst temperature, ZrBr4's, was off by -44%.", "A second DFT program, our DFT code, repeated 44 early crystals' static energies on the same structures. It differed by a mean 1.5% in r²SCAN+rVV10, but was always lower in rev-vdW-DF2: by 4 to 7% for compounds with carbon, and by up to 18% for halides.", "In small crystals, 680 eV (six tested) or finer grids (five) moved the static energies by 0.6% at most. Another 3 Å on the least vacuum and the mesh's least repeat (eleven) moved them by up to 0.3%, or 2% in SbI3. A larger cell for the vibrations moved six crystals' entropies by up to 1.6%, and their lowest optical modes by up to 7%, but in 39 whose first cell had forces of over 0.04 eV/Å it moved the entropy by up to 6%, and in 17 of those a low mode by 10 to 58%. ", "For a random 30 early molecules of over 35 atoms, a longer search of the gas's shapes, from another seed, gained at most 0.6 kJ/mol (0.3% of the static energy). "], "spin": {"net_unpaired_electrons": "0", "about": "No other spin of the crystal's own molecule was calculated. The 4f shell of Ho is held in the core, and isn't counted."}, "sublimation": [{"change": "Ho(O2CtBu)3, crystal → Ho(O2CtBu)3, gas", "static_energy_kJ_per_mol": {"rev-vdW-DF2": 259.2, "r²SCAN-D4": 253.3, "r²SCAN+rVV10": 276.5, "PBE0-D4": 247.6, "range": "28.9 kJ/mol, 11% of their mean size"}, "enthalpy_at_298_K_kJ_per_mol": {"rev-vdW-DF2": 252.9, "r²SCAN-D4": 247.0, "r²SCAN+rVV10": 270.2, "PBE0-D4": 241.3, "range": "28.9 kJ/mol, 11% of their mean size"}, "entropy_at_298_K_and_1_bar_J_per_mol_K": 310, "zero_point_change_kJ_per_mol": -6.1}, {"change": "2 Ho(O2CtBu)3, crystal → Ho2C30H54O12 (the dimer), gas", "static_energy_kJ_per_mol": {"rev-vdW-DF2": 302.0, "r²SCAN-D4": 287.0, "r²SCAN+rVV10": 320.9, "PBE0-D4": 284.9, "range": "36.0 kJ/mol, 12% of their mean size"}, "enthalpy_at_298_K_kJ_per_mol": {"rev-vdW-DF2": 297.4, "r²SCAN-D4": 282.4, "r²SCAN+rVV10": 316.3, "PBE0-D4": 280.3, "range": "36.0 kJ/mol, 12% of their mean size"}, "entropy_at_298_K_and_1_bar_J_per_mol_K": 347, "zero_point_change_kJ_per_mol": -5.7}], "vapour_pressure_over_the_crystal": {"°C": [25, 375, 425, 475], "log10_Pa": {"r²SCAN-D4": [-22.1, 1.0, 2.4, 3.7], "r²SCAN+rVV10": [-26.1, -0.9, 0.6], "PBE0-D4": [-21.1, 1.5, 2.8, 4.0]}, "K_at_which_it_is_133_Pa_(1_Torr)": {"rev-vdW-DF2": 705, "r²SCAN-D4": 686, "r²SCAN+rVV10": 756, "PBE0-D4": 671, "range": "85 K, 12% of their mean size"}, "share_of_the_molecules_there": {"Ho(O2CtBu)3": {"rev-vdW-DF2": 0.95, "r²SCAN-D4": 0.84, "r²SCAN+rVV10": 0.94, "PBE0-D4": 0.92}, "Ho2C30H54O12 (the dimer)": {"rev-vdW-DF2": 0.047, "r²SCAN-D4": 0.16, "r²SCAN+rVV10": 0.059, "PBE0-D4": 0.081}}}, "parts_of_the_first_static_energy_kJ_per_mol": {"the_D4_term_of_r²SCAN-D4": 82.7, "the_D4_term_of_PBE0-D4": 142.5}, "in_rev-vdW-DF2": {"crystal": {"density_g_per_cm3": 1.743, "lowest_optical_modes_at_Γ_cm-1": "1 1 40 40 48 52 52 58 61 61 61 61", "space_group": "P6_3/m", "hall_symbol": "-P 6c", "cell_Å_and_degrees": [10.295, 10.295, 9.723, 90.0, 90.0, 120.0], "fractional_sites": "Ho 0.0000 0.0000 0.0000; O 0.0795 0.8793 0.6353; C 0.0485 0.8104 0.7500; C 0.8796 0.5737 0.8796; C 0.1046 0.6034 0.7500; C 0.9757 0.6391 0.7500; H 0.9472 0.6156 0.9738; H 0.7909 0.6039 0.8848; H 0.8261 0.4505 0.8778; H 0.1755 0.6497 0.8421; H 0.0574 0.4807 0.7500"}, "gas": {"Ho(O2CtBu)3": {"search": "The learned potential OrbMol-v2 relaxed 40 shaken starts, with its groups turned and its ligands swung about the metal. DFT relaxed the shape that it has in the crystal's start, and the potential's lowest. They ended within 0.3 kJ/mol.", "net_unpaired_electrons": 0, "ligand_atoms_at_bonding_distance": "Ho has 6 O", "dipole_D": 0.32, "symmetry_within_0.3_Å": {"symmetry_number": 3, "is_chiral": true}, "lowest_modes_cm-1": "6 7 8 15 16 24 43 54 55 57 98 99", "structure_Å": "Ho -0.009 0.013 0.000; O -1.299 1.484 -1.158; O 0.741 1.353 1.676; O -1.621 -1.150 1.105; O -0.145 -0.046 -2.283; O 2.200 0.572 0.195; O 0.184 -2.231 0.392; C -0.953 0.954 -2.284; C 1.956 1.267 1.249; C -0.952 -2.249 0.993; C -1.004 0.727 -4.787; C -3.040 1.491 -3.506; C -1.024 2.992 -3.675; C 4.398 1.867 1.252; C 2.675 3.435 2.226; C 3.188 1.256 3.380; C -0.537 -4.694 1.402; C -1.864 -3.307 3.043; C -2.826 -3.836 0.776; C -1.502 1.529 -3.582; C 3.073 1.964 2.013; C -1.530 -3.539 1.558; H 0.094 0.738 -4.849; H -1.325 -0.323 -4.729; H -1.410 1.164 -5.713; H -3.404 2.054 -2.635; H -3.408 0.456 -3.431; H -3.463 1.938 -4.419; H 0.075 3.048 -3.721; H -1.428 3.450 -4.592; H -1.369 3.573 -2.809; H 4.692 0.820 1.092; H 4.329 2.350 0.267; H 5.191 2.368 1.829; H 1.718 3.511 2.761; H 2.578 3.963 1.264; H 3.453 3.944 2.817; H 3.460 0.196 3.256; H 3.974 1.742 3.977; H 2.239 1.313 3.932; H -0.286 -4.866 0.346; H 0.400 -4.490 1.940; H -0.979 -5.616 1.811; H -2.566 -2.471 3.162; H -0.954 -3.083 3.623; H -2.320 -4.217 3.462; H -2.616 -3.994 -0.294; H -3.289 -4.754 1.172; H -3.542 -3.009 0.875"}, "Ho2C30H54O12 (the dimer)": {"search": "The learned potential OrbMol-v2 relaxed 64 shaken starts, with its groups turned and its ligands swung about the metal. DFT relaxed the shape that it has in the crystal's start, and the potential's lowest. The second ended lower, by 215.9 kJ/mol.", "net_unpaired_electrons": 0, "ligand_atoms_at_bonding_distance": "Ho has 8 O; Ho has 7 O", "dipole_D": 2.98, "symmetry_within_0.3_Å": {"symmetry_number": 1, "is_chiral": true}, "lowest_modes_cm-1": "9 10 10 13 18 20 26 27 29 33 38 42", "structure_Å": "Ho -1.722 1.163 0.235; Ho 1.039 -0.982 0.021; O -2.972 -0.559 1.219; O 1.696 -2.578 1.559; O 1.717 -2.504 -1.531; O -0.426 2.667 -1.012; O -2.661 0.568 -1.821; O -1.590 2.587 2.019; O -0.781 -0.743 1.445; O 3.091 -0.933 1.028; O 2.181 -0.368 -1.915; O 0.717 1.258 0.246; O -0.859 -0.588 -1.263; O -3.307 2.770 0.619; C -1.978 -1.242 1.602; C 2.853 -2.029 1.661; C 2.322 -1.602 -2.227; C 0.690 2.304 -0.538; C -1.798 -0.306 -2.123; C -2.648 3.214 1.627; C -1.270 -2.765 3.453; C -3.606 -2.918 2.495; C -1.624 -3.622 1.105; C 3.396 -3.787 3.375; C 4.948 -3.286 1.452; C 4.675 -1.610 3.314; C 3.661 -0.816 -4.205; C 4.477 -2.670 -2.704; C 2.519 -3.068 -4.240; C 3.181 2.458 -0.158; C 2.140 3.123 -2.362; C 1.726 4.518 -0.296; C -3.143 -0.814 -4.174; C -0.675 -0.308 -4.294; C -1.472 -2.491 -3.297; C -3.034 4.271 3.851; C -2.000 5.559 1.948; C -4.447 4.954 1.873; C -2.133 -2.637 2.184; C 3.962 -2.684 2.476; C 3.240 -2.027 -3.368; C 1.958 3.088 -0.830; C -1.792 -0.998 -3.476; C -3.058 4.502 2.331; H -0.209 -2.589 3.231; H -1.598 -2.051 4.225; H -1.378 -3.782 3.861; H -4.228 -2.840 1.592; H -3.998 -2.205 3.235; H -3.706 -3.934 2.906; H -0.544 -3.508 0.929; H -1.792 -4.653 1.454; H -2.167 -3.491 0.155; H 2.669 -3.380 4.094; H 2.886 -4.560 2.783; H 4.214 -4.259 3.941; H 5.361 -2.502 0.799; H 4.452 -4.042 0.823; H 5.780 -3.772 1.986; H 3.988 -1.161 4.048; H 5.512 -2.066 3.864; H 5.066 -0.808 2.674; H 2.790 -0.326 -4.666; H 4.182 -0.068 -3.591; H 4.338 -1.141 -5.011; H 4.187 -3.543 -2.101; H 4.993 -1.949 -2.050; H 5.184 -2.997 -3.483; H 1.635 -2.631 -4.731; H 3.202 -3.426 -5.026; H 2.192 -3.927 -3.638; H 3.053 2.391 0.932; H 3.378 1.448 -0.543; H 4.066 3.082 -0.364; H 2.293 2.107 -2.757; H 3.027 3.730 -2.605; H 1.263 3.570 -2.851; H 1.572 4.512 0.795; H 2.612 5.133 -0.515; H 0.848 4.978 -0.770; H -3.956 -1.274 -3.592; H -3.384 0.250 -4.304; H -3.113 -1.293 -5.165; H 0.297 -0.381 -3.785; H -0.904 0.758 -4.448; H -0.597 -0.791 -5.281; H -2.250 -2.990 -2.696; H -1.446 -2.979 -4.284; H -0.502 -2.647 -2.806; H -3.778 3.516 4.148; H -2.044 3.928 4.180; H -3.276 5.212 4.371; H -1.979 5.722 0.859; H -0.998 5.245 2.274; H -2.245 6.516 2.435; H -5.210 4.198 2.110; H -4.717 5.892 2.384; H -4.473 5.125 0.787"}}}, "doubts": ["Some of these results are doubtful; see the notes after them."], "notes_on_the_results": {"doubts": ["The relaxed volume is unusually far from the measured one.", "Free Ho(O2CtBu)3 has 3 modes under 15 cm⁻¹ in size. Unless it's only a group's turning, such a mode swings too far in the harmonic model, and each may overstate the pressure two to four times."]}, "run_times": ["rev-vdW-DF2 relaxation of a crystal and its cell in VASP (98 atoms): 2,081 s on 16 vCPUs (AMD EPYC).", "rev-vdW-DF2 force constants of a crystal by finite differences in VASP (196 atoms): 5,897 s on 16 vCPUs (AMD EPYC).", "phonons and free energies from the force constants, in Phonopy (98 atoms): 5 s on 4 vCPUs (Intel Xeon).", "single points on a crystal, up to r²SCAN+rVV10, in VASP (98 atoms): 486 s on 16 vCPUs (Intel Xeon).", "single points on a crystal, up to PBE0, in VASP (98 atoms): 5,098 s on 16 vCPUs (AMD EPYC).", "a search of a molecule's shapes, with the learned potential OrbMol-v2, 4 runs (49 to 98 atoms): 262 to 1,597 s each on 8 vCPUs (AMD EPYC, Intel Xeon).", "rev-vdW-DF2 relaxation of a molecule in VASP, 2 runs (49 atoms): 1,556 to 5,110 s each on 16 vCPUs (AMD EPYC, Intel Xeon).", "rev-vdW-DF2 force constants of a molecule by finite differences in VASP, 8 runs (49 atoms): 2,018 to 3,224 s each on 16 vCPUs (AMD EPYC, Intel Xeon).", "single points on a molecule, up to r²SCAN+rVV10, in VASP (49 atoms): 469 s on 16 vCPUs (Intel Xeon).", "single points on a molecule, up to PBE0, in VASP (49 atoms): 804 s on 16 vCPUs (AMD EPYC).", "rev-vdW-DF2 relaxation of a molecule in VASP, 2 runs (98 atoms): 5,338 to 19,531 s each on 32 vCPUs (AMD EPYC, Intel Xeon).", "rev-vdW-DF2 force constants of a molecule by finite differences in VASP, 33 runs (98 atoms): 1,924 to 3,031 s each on 32 vCPUs (AMD EPYC, Intel Xeon).", "single points on a molecule, up to r²SCAN+rVV10, in VASP (98 atoms): 1,250 s on 32 vCPUs (Intel Xeon).", "single points on a molecule, up to PBE0, in VASP (98 atoms): 3,923 s on 32 vCPUs (AMD EPYC)."]}